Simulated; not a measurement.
{"material": "amorphous Al₇₂Hf₁₂Zr₉Y₇ oxide", "nominal_atomic_percent": {"Al": 27.64, "Hf": 4.61, "O": 61.61, "Y": 2.69, "Zr": 3.45}, "how_its_cells_were_made": "The learned potential PET-MAD-S 1.6 cooled 6 melts of about 99 atoms (starting temperature 2900 to 3600 K) at 65 to 79 K/ps, with its pressure corrected to DFT's, to 45% of their starting temperature, and then to 300 K in a few ps. VASP, in r²SCAN+rVV10 without spin, then relaxed each glass's atoms and volume at 0 K. Springs kept the hot anions from pairing. So fast a quench leaves more disorder than a real glass has, and the composition may really crystallise or unmix.", "cell": "Number 4 of 6. One cell's values scatter about the glass's.", "atoms_in_the_cell": {"Al": 27, "Hf": 4, "O": 61, "Y": 3, "Zr": 4}, "structure": {"method": "A learned potential's quench, last relaxed in r²SCAN+rVV10 by our DFT code.", "cubic_cell_side_angstrom": 10.377, "positions_angstrom": {"Al": [[4.82, 8.5, 0.85], [6.59, 7.43, 3.14], [1.77, 8.13, 6.94], [5.71, 5.79, 0.09], [5.69, 0.93, 0.74], [7.6, 4.81, 4.35], [8.16, 7.51, 5.89], [1.08, 2.33, 2.54], [2.64, 6.79, 2.25], [7.47, 5.17, 7.84], [4.35, 0.98, 6.4], [3.14, 1.6, 0.84], [6.47, 7.8, 8.49], [3.79, 9.66, 8.76], [0.15, 8.53, 9.44], [4.54, 5.21, 3.5], [4.07, 6.18, 7.98], [8.07, 8.73, 0.72], [9.71, 4.37, 2.82], [0.71, 0.35, 7.9], [10.18, 7.1, 1.72], [1.76, 9.44, 1.65], [5.32, 2.99, 9.26], [9.49, 2.63, 8.53], [6.68, 3.62, 1.94], [8.71, 1.54, 1.13], [0.61, 7.43, 4.36]], "Hf": [[2.46, 3.05, 7.86], [2.46, 4.64, 0.36], [8.77, 9.59, 3.52], [0.13, 5.51, 7.61]], "O": [[7.26, 9.0, 9.58], [8.7, 1.91, 7.08], [4.9, 10.03, 7.42], [0.36, 0.59, 6.22], [5.0, 6.85, 3.9], [7.15, 8.61, 6.9], [9.99, 6.16, 3.19], [4.58, 1.78, 1.86], [6.14, 1.45, 9.54], [3.8, 0.25, 10.26], [9.41, 8.29, 4.94], [1.23, 9.43, 0.04], [7.93, 0.9, 4.35], [0.95, 3.86, 6.59], [1.22, 2.39, 4.36], [9.18, 3.88, 4.5], [10.34, 0.4, 3.82], [8.03, 4.67, 2.34], [5.9, 9.74, 1.49], [1.45, 4.66, 9.02], [8.14, 7.91, 2.29], [5.91, 4.07, 0.45], [4.76, 8.29, 9.43], [9.74, 2.57, 2.1], [3.32, 7.44, 7.03], [8.77, 10.2, 1.48], [3.68, 4.3, 4.72], [8.66, 6.36, 7.12], [0.62, 8.44, 2.65], [2.18, 6.52, 3.88], [3.58, 3.02, 9.81], [5.8, 7.06, 1.37], [0.78, 7.38, 8.23], [2.66, 1.57, 6.35], [8.75, 1.72, 9.8], [1.38, 6.33, 1.05], [4.05, 5.75, 9.72], [3.54, 4.68, 7.22], [6.6, 9.03, 4.05], [1.58, 8.74, 5.29], [3.26, 8.38, 1.74], [7.06, 1.89, 1.75], [9.03, 4.31, 8.44], [7.08, 4.48, 6.03], [7.45, 6.56, 4.53], [1.85, 2.77, 1.0], [3.67, 5.34, 1.97], [6.98, 6.28, 9.33], [5.99, 4.17, 3.53], [1.13, 4.2, 2.82], [6.11, 4.07, 8.17], [5.52, 1.93, 5.43], [5.64, 6.64, 7.28], [9.47, 7.69, 0.2], [0.74, 6.27, 5.82], [0.81, 1.97, 8.57], [2.17, 9.67, 7.91], [2.09, 0.68, 2.32], [9.74, 9.75, 8.44], [4.48, 2.33, 7.66], [4.01, 10.25, 4.88]], "Y": [[5.76, 0.71, 3.62], [5.03, 8.26, 5.71], [7.6, 0.28, 8.19]], "Zr": [[1.68, 4.61, 4.76], [5.24, 3.75, 6.24], [1.86, 0.38, 4.83], [9.51, 1.89, 5.17]]}}, "density": {"method": "The volume that VASP's r²SCAN+rVV10 gave after the learned potential's quench.", "known_error": "It was 4% from the measured density (root mean square) in 45 oxide glasses and dense films.", "g_per_cm3": 4.53}, "thermal_conductivity": {"method": "Calculated by the harmonic theory of Allen and Feldman, in r²SCAN+rVV10 without spin, by our plane-wave PAW DFT code. That relaxed the cell's atoms again at its volume, to 0.003 eV/Å, and found its force constants by perturbation theory, at 500 eV and Γ. They were interpolated to 4×4×4 wavevectors, with the long-ranged forces of the Born charges. A mode's diffusivity sums its couplings to the others by the heat flux, and we gave that sum's delta function a Gaussian's standard deviation of 1.4 meV, which is four spacings of the lower half of the modes. The modes have Bose–Einstein statistics, and the structure is frozen at every temperature. Anharmonicity, the long free paths of sound waves, any electrons' heat and a film's interfaces are left out.", "known_error": "It usually reads low, and it failed its check on films. For about 55 bulk oxide glasses at room temperature, it gave a median 0.8 of the measured value, and 0.65 to 1.1 for eight in ten. About a quarter of those were measured as diffusivities, which we multiplied by our own heat capacities. For 19 oxide and nitride films the median was 0.8 too, but that range was 0.5 to 1.6, and it predicted the changes between one laboratory's films no better than assuming none. In–Zn and In–Ga–Zn oxides read 0.45 to 0.75, and no oxide of Hf or Zr could be checked. Other temperatures are nearly unchecked, and the cold values can be much lower still, as Si₃N₄'s was at 100 K.", "cautions": ["Some of these results are doubtful; see the notes after them."], "at_300_k_w_per_m_k": 1.14, "along_x_y_and_z_at_300_k_w_per_m_k": [1.14, 1.16, 1.11], "by_temperature_w_per_m_k": {"100 K": 0.456, "150 K": 0.699, "200 K": 0.889, "250 K": 1.03, "300 K": 1.14, "400 K": 1.27, "500 K": 1.35, "600 K": 1.4}, "notes_on_the_results": {"cautions": ["In this cell, some interpolated modes away from Γ are imaginary, and are left out."]}}, "dielectric_response": {"method": "Perturbation theory in r²SCAN+rVV10 by our DFT code, on a shifted 2×2×2 mesh, with the ions' part from the harmonic modes at Γ. One soft mode can dominate that part in a cell.", "known_error": "These weren't themselves checked against measurements. In 356 oxide cells both constants were a median 2% above those of a method in VASP, whose static constant erred by about 25% against measured oxides. That one was 1.6 to 1.8 times too high for five of nine films with much La or Zr, and only 0.4 to 0.6 of the four highest measured constants, those of Nb₂O₅, SrTa₂O₆, LaLuO₃ and a bismuth borate.", "electronic_dielectric_constant": 3.34, "static_dielectric_constant": 13.0, "mean_born_charges_e": {"Al": 2.83, "Hf": 4.63, "O": -2.04, "Y": 3.83, "Zr": 4.55}}, "run_times": ["r²SCAN+rVV10 relaxation, perturbation theory with a field and Allen–Feldman sums in our DFT code (99 atoms): 500 s on 16 vCPUs (AMD EPYC)."]}